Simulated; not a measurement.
{"series": "Crystals of Fe with 1 ligand bound by 10 C", "what_changes": "the ligands, or the crystal's form", "about": "These values are gathered from the members' own records, and the series may have further members that aren't given here. A pair of members is compared in the methods that have both. The methods disagree on it if two put it in opposite orders, each by more than any stated margin, and it's otherwise too close to tell if one is within that margin. Signs are counted likewise. A percentage is null where the mean size is within the margin. Agreement between methods doesn't show that they're right.", "quantities": [{"quantity": "the static energy of sublimation, in kJ/mol", "methods_and_checks": ["Plane-wave PAW DFT in VASP 6.6.1, at 520 eV, without spin–orbit coupling. rev-vdW-DF2 relaxed the crystal, with its cell and in its starting symmetry unless a mode at Γ proved clearly unstable, and the free molecule. r²SCAN-D4, r²SCAN+rVV10 and, in all but the dearest crystals, PBE0-D4 are single points on those structures. The compound is taken to stay this crystal and to evaporate whole: melting, other crystal forms, the loss of a ligand and decomposition weren't calculated, so a value doesn't show that it can be sublimed. In a check against measurements, rev-vdW-DF2 met our marks for enthalpies and temperatures, but missed our mark for changes between like compounds. They're mostly halides, carbonyls, cyclopentadienyls and β-diketonates, with no amide or alkoxide. Some vibrations, single points and gases' shapes were redone after its first scores. On 69 measured crystals the enthalpy's mean error was 13% in rev-vdW-DF2, 13% in r²SCAN-D4, 19% in r²SCAN+rVV10 and 11% in PBE0-D4, with biases of +8%, +3%, +17% and +3%. Part of that is the measurements', as two of one compound differ by 13% on average, in the 39 that have several. In rev-vdW-DF2 the change between 92 like pairs was off by 14 kJ/mol (81% of its mean size), with the right sign in 40 of the 53 changes of 10 kJ/mol or more. On 29, the kelvins at which a measured pressure is reached were off by 8%, 12%, 8% and 12%, in that order of methods, and the pressures by a mean 1.0, 1.6, 1.0 and 1.7 powers of ten. For the 16 metal-organics, hypothetical packings included, log10 of the calculated pressure over the measured one averaged +1.2, +1.9, +0.1 and +2.4, and 9 M(acac)3's entropies of sublimation were 12 to 20% too high, which r²SCAN+rVV10's high enthalpies offset. Hypothetical packings were off by 24% in 25 enthalpies and 15% in 6 temperatures, in rev-vdW-DF2. The worst temperature, ZrBr4's, was off by -44%."], "members": [{"member": "Fe(C12H12) (C12H12 is c1c[cH-]c(CCc2ccc[cH-]2)c1) in Pbca, COD 1515140", "rev-vdW-DF2": 92.5, "r²SCAN-D4": 85.1, "r²SCAN+rVV10": 98.1, "PBE0-D4": 82.9}, {"member": "Fe(C13H12O) (C13H12O is [O-]C(CC[c-]1cccc1)=C1C=CC=C1) in P2_1/c, COD 2218978", "rev-vdW-DF2": 113.3, "r²SCAN-D4": 105.8, "r²SCAN+rVV10": 121.4, "PBE0-D4": 101.8}, {"member": "Fe(C14H16) (C14H16 is CC(CCc1ccc[cH-]1)c1ccc[cH-]1) in P2_1/c, COD 4071724", "rev-vdW-DF2": 99.9, "r²SCAN-D4": 91.7, "r²SCAN+rVV10": 105.9, "PBE0-D4": 89.0}, {"member": "Fe(C14H14O) (C14H14O is CC(CC([O-])=C1C=CC=C1)c1cc[cH-]c1) in P2_12_12_1, COD 7006885", "rev-vdW-DF2": 114.2, "r²SCAN-D4": 106.3, "r²SCAN+rVV10": 122.6, "PBE0-D4": 101.8}, {"member": "Fe(C11H11ClSi) (C11H11ClSi is C[Si](Cl)(c1ccc[cH-]1)c1ccc[cH-]1) in Cc, COD 2205071", "rev-vdW-DF2": 99.4, "r²SCAN-D4": 89.2, "r²SCAN+rVV10": 101.4, "PBE0-D4": 91.3}, {"member": "Fe(C14H14O2) (C14H14O2 is c1cc2[c-](c1)COCc1ccc[c-]1COC2) in P2_1/c, COD 2001091", "rev-vdW-DF2": 110.7, "r²SCAN-D4": 100.6, "r²SCAN+rVV10": 118.3, "PBE0-D4": 95.3}, {"member": "Fe(C16H21N) (C16H21N is CCCCN(Cc1ccc[cH-]1)C[c-]1cccc1) in P2_1/c, COD 4081496", "rev-vdW-DF2": 114.1, "r²SCAN-D4": 102.8, "r²SCAN+rVV10": 119.5, "PBE0-D4": 99.1}, {"member": "Fe(C20H28) (C20H28 is CC(C)(C)C([c-]1cccc1)C([c-]1cccc1)C(C)(C)C) in C2, COD 4101878", "rev-vdW-DF2": 113.6, "r²SCAN-D4": 99.4, "r²SCAN+rVV10": 117.8, "PBE0-D4": 94.9}, {"member": "Fe(C20H28) (C20H28 is CC(C)(C)C([c-]1cccc1)C([c-]1cccc1)C(C)(C)C) in Pbca, COD 4101877", "rev-vdW-DF2": 123.9, "r²SCAN-D4": 109.2, "r²SCAN+rVV10": 130.0, "PBE0-D4": 102.7}, {"member": "Fe(C16H20Si2) (C16H20Si2 is C[Si](C)(C)C#C[Si](C)([c-]1cccc1)[c-]1cccc1) in P-1, COD 1515750", "note": "Free Fe(C16H20Si2) has 1 mode under 15 cm⁻¹ in size. Unless it's only a group's turning, such a mode swings too far in the harmonic model, and each may overstate the pressure two to four times.", "rev-vdW-DF2": 122.2, "r²SCAN-D4": 110.1, "r²SCAN+rVV10": 123.3, "PBE0-D4": 111.9}, {"member": "Fe(C18H26Si) (C18H26Si is CC1(C)C=C[C-]([Si](C)(C)[C-]2C=CC(C)(C)C=C2)C=C1) in P2_1/c, COD 7114830", "rev-vdW-DF2": 106.8, "r²SCAN-D4": 93.8, "r²SCAN+rVV10": 109.3, "PBE0-D4": 92.9}, {"member": "Fe(C16H22Si2) (C16H22Si2 is C=C([Si](C)(C)[c-]1cccc1)[Si](C)(C)[c-]1cccc1) in P2_1/c, COD 4061469", "rev-vdW-DF2": 113.9, "r²SCAN-D4": 102.4, "r²SCAN+rVV10": 117.0, "PBE0-D4": 101.8}, {"member": "Fe(C14H8F6) (C14H8F6 is FC1(F)C(F)(F)C(F)([c-]2cccc2)C1(F)[c-]1cccc1) in P2_1/c, COD 7106549", "rev-vdW-DF2": 103.6, "r²SCAN-D4": 95.2, "r²SCAN+rVV10": 117.9, "PBE0-D4": 84.8}], "agreement": {"margin": 2.0, "all methods": {"on_each_member's_sign": {"agree": 13, "disagree": 0}, "on_each_pair's_order": {"agree": 48, "disagree": 6, "too_close_to_tell": 24}}, "r²SCAN-D4 against rev-vdW-DF2": {"on_each_member's_sign": {"agree": 13, "disagree": 0}, "on_each_pair's_order": {"agree": 63, "disagree": 0, "too_close_to_tell": 15}, "mean_difference": -10.5, "mean_absolute_difference_as_percent_of_the_mean_size": 9.6, "mean_absolute_difference_in_changes_between_members_as_percent_of_their_mean_size": 28.6}, "r²SCAN+rVV10 against rev-vdW-DF2": {"on_each_member's_sign": {"agree": 13, "disagree": 0}, "on_each_pair's_order": {"agree": 56, "disagree": 1, "too_close_to_tell": 21}, "mean_difference": 5.72, "mean_absolute_difference_as_percent_of_the_mean_size": 5.2, "mean_absolute_difference_in_changes_between_members_as_percent_of_their_mean_size": 37.1}, "PBE0-D4 against rev-vdW-DF2": {"on_each_member's_sign": {"agree": 13, "disagree": 0}, "on_each_pair's_order": {"agree": 57, "disagree": 2, "too_close_to_tell": 19}, "mean_difference": -13.7, "mean_absolute_difference_as_percent_of_the_mean_size": 12.5, "mean_absolute_difference_in_changes_between_members_as_percent_of_their_mean_size": 44.2}}}, {"quantity": "the temperature at which the crystal's vapour pressure is 133 Pa, in K", "methods_and_checks": ["Plane-wave PAW DFT in VASP 6.6.1, at 520 eV, without spin–orbit coupling. rev-vdW-DF2 relaxed the crystal, with its cell and in its starting symmetry unless a mode at Γ proved clearly unstable, and the free molecule. r²SCAN-D4, r²SCAN+rVV10 and, in all but the dearest crystals, PBE0-D4 are single points on those structures. The compound is taken to stay this crystal and to evaporate whole: melting, other crystal forms, the loss of a ligand and decomposition weren't calculated, so a value doesn't show that it can be sublimed. Every method shares rev-vdW-DF2's harmonic vibrations. The crystal has no thermal expansion or disorder, which overstates the entropy of sublimation and the pressure. The gas is ideal, with one conformer and any mirror image. Above its melting point the real pressure is the liquid's, which is lower. In a check against measurements, rev-vdW-DF2 met our marks for enthalpies and temperatures, but missed our mark for changes between like compounds. They're mostly halides, carbonyls, cyclopentadienyls and β-diketonates, with no amide or alkoxide. Some vibrations, single points and gases' shapes were redone after its first scores. On 69 measured crystals the enthalpy's mean error was 13% in rev-vdW-DF2, 13% in r²SCAN-D4, 19% in r²SCAN+rVV10 and 11% in PBE0-D4, with biases of +8%, +3%, +17% and +3%. Part of that is the measurements', as two of one compound differ by 13% on average, in the 39 that have several. In rev-vdW-DF2 the change between 92 like pairs was off by 14 kJ/mol (81% of its mean size), with the right sign in 40 of the 53 changes of 10 kJ/mol or more. On 29, the kelvins at which a measured pressure is reached were off by 8%, 12%, 8% and 12%, in that order of methods, and the pressures by a mean 1.0, 1.6, 1.0 and 1.7 powers of ten. For the 16 metal-organics, hypothetical packings included, log10 of the calculated pressure over the measured one averaged +1.2, +1.9, +0.1 and +2.4, and 9 M(acac)3's entropies of sublimation were 12 to 20% too high, which r²SCAN+rVV10's high enthalpies offset. Hypothetical packings were off by 24% in 25 enthalpies and 15% in 6 temperatures, in rev-vdW-DF2. The worst temperature, ZrBr4's, was off by -44%."], "members": [{"member": "Fe(C14H16) (C14H16 is CC(CCc1ccc[cH-]1)c1ccc[cH-]1) in P2_1/c, COD 4071724", "rev-vdW-DF2": 358.0, "r²SCAN-D4": 326.0, "r²SCAN+rVV10": 381.0, "PBE0-D4": 316.0}, {"member": "Fe(C14H14O) (C14H14O is CC(CC([O-])=C1C=CC=C1)c1cc[cH-]c1) in P2_12_12_1, COD 7006885", "rev-vdW-DF2": 402.0, "r²SCAN-D4": 373.0, "r²SCAN+rVV10": 434.0, "PBE0-D4": 356.0}, {"member": "Fe(C11H11ClSi) (C11H11ClSi is C[Si](Cl)(c1ccc[cH-]1)c1ccc[cH-]1) in Cc, COD 2205071", "rev-vdW-DF2": 382.0, "r²SCAN-D4": 340.0, "r²SCAN+rVV10": 390.0, "PBE0-D4": 349.0}, {"member": "Fe(C16H20Si2) (C16H20Si2 is C[Si](C)(C)C#C[Si](C)([c-]1cccc1)[c-]1cccc1) in P-1, COD 1515750", "note": "Free Fe(C16H20Si2) has 1 mode under 15 cm⁻¹ in size. Unless it's only a group's turning, such a mode swings too far in the harmonic model, and each may overstate the pressure two to four times.", "rev-vdW-DF2": 385.0, "r²SCAN-D4": 344.0, "r²SCAN+rVV10": 389.0, "PBE0-D4": 350.0}, {"member": "Fe(C14H8F6) (C14H8F6 is FC1(F)C(F)(F)C(F)([c-]2cccc2)C1(F)[c-]1cccc1) in P2_1/c, COD 7106549", "rev-vdW-DF2": 376.0, "r²SCAN-D4": 344.0, "r²SCAN+rVV10": 432.0, "PBE0-D4": 304.0}], "agreement": {"margin": 5.0, "all methods": {"on_each_member's_sign": {"agree": 5, "disagree": 0}, "on_each_pair's_order": {"agree": 5, "disagree": 3, "too_close_to_tell": 2}}, "r²SCAN-D4 against rev-vdW-DF2": {"on_each_member's_sign": {"agree": 5, "disagree": 0}, "on_each_pair's_order": {"agree": 7, "disagree": 0, "too_close_to_tell": 3}, "mean_difference": -35.2, "mean_absolute_difference_as_percent_of_the_mean_size": 9.2, "mean_absolute_difference_in_changes_between_members_as_percent_of_their_mean_size": 36.1}, "r²SCAN+rVV10 against rev-vdW-DF2": {"on_each_member's_sign": {"agree": 5, "disagree": 0}, "on_each_pair's_order": {"agree": 6, "disagree": 2, "too_close_to_tell": 2}, "mean_difference": 24.6, "mean_absolute_difference_as_percent_of_the_mean_size": 6.5, "mean_absolute_difference_in_changes_between_members_as_percent_of_their_mean_size": 132.0}, "PBE0-D4 against rev-vdW-DF2": {"on_each_member's_sign": {"agree": 5, "disagree": 0}, "on_each_pair's_order": {"agree": 8, "disagree": 1, "too_close_to_tell": 1}, "mean_difference": -45.6, "mean_absolute_difference_as_percent_of_the_mean_size": 12.0, "mean_absolute_difference_in_changes_between_members_as_percent_of_their_mean_size": 91.8}}}]}